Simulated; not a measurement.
{"formula": "BiZnO2Cl", "space_group": "P2_1/m", "property": "effective masses", "method": {"name": "r²SCAN+rVV10 without spin–orbit coupling or phonons, as the bare bands' conductivity masses, averaged over each edge's carriers at 300 K", "program": "The DFT code and BoltzTraP2 26.3.1", "known_error": "Without spin–orbit coupling, masses in compounds of Tl, Pb, Bi, Po or At can be far off, and in our tests on two lead chalcogenides were about four times the measured ones or more."}, "notes": ["The layers lie in the bc plane.", "By the lengths of its bonds it only just counts as layered, so the mass within its layers needn't be that of separate sheets.", "A carrier's mass is the harmonic mean over directions.", "The distance to the next band is the least at one k-point, among the states within 0.1 eV of the edge.", "Spin–orbit coupling on its heavy atoms can change the masses markedly.", "Coordinates of k are in the reciprocal axes of the conventional cell.", "The remaining notes are on the crystal's structure and ground state.", "Without spin–orbit coupling, a wide gap in r²SCAN+rVV10 of an oxide of Bi is typically within about 10% of the measured edge of absorption.", "With spin–orbit coupling a gap in r²SCAN+rVV10 is usually too narrow, so it needn't be nearer the real one than the gap without."], "structure": {"cell": {"a": 6.048, "b": 4.112, "c": 7.127, "beta": 88.94}, "sites": [["Bi", "2e", 0.2068, 0.25, 0.1161], ["Zn", "2e", 0.0981, 0.25, 0.627], ["O", "2e", 0.0067, 0.25, 0.3632], ["O", "2e", 0.9508, 0.25, 0.8918], ["Cl", "2e", 0.4666, 0.25, 0.7016]], "relaxed_in": "r²SCAN+rVV10", "starting_structure": "a calculated one, made by putting other elements into a structure from the Materials Project or the Crystallography Open Database and relaxing it with the learned potential PET-OMat"}, "values": {"electron_mass_mₑ": 1.0, "electron_masses_by_direction_mₑ": {"at 17° from [10−1]": 0.66, "along b": 0.96, "at 23° from a": 2.3}, "electron_mass_within_layers_mₑ": 0.84, "electron_density_of_states_mass_mₑ": 1.7, "effective_density_of_conduction_states_at_300_K_per_cm3": 5.3e+19, "conduction_bottom_at": "Γ", "distance_to_the_next_conduction_band_eV": 0.43, "hole_mass_mₑ": 1.7, "hole_masses_by_direction_mₑ": {"along b": 0.96, "at 6° from c": 1.9, "at 6° from the normal to the bc plane": 5.7}, "hole_mass_within_layers_mₑ": 1.3, "hole_density_of_states_mass_mₑ": 3.8, "effective_density_of_valence_states_at_300_K_per_cm3": 1.8e+20, "valence_top_at": "zone-boundary point k = (0.5, 0, 0.5)", "distance_to_the_next_valence_band_eV": 0.0}, "ground_state": {"method": "r²SCAN+rVV10", "program": "dft", "energy_above_hull_meV_per_atom": 76, "magnetic_order": "none"}, "run_times": {"this_property": ["r²SCAN+rVV10 single point with band energies, 5 runs (10 atoms, 48 k-points): from 8 s (bands at 84 k-points) to 14 s (bands at 320 k-points) on 16 vCPUs (Intel Xeon), summing to 53 s.", "r²SCAN+rVV10 single point with band energies (10 atoms, 48 k-points, bands at 1 k-point): 9 s on 4 vCPUs (Intel Xeon).", "BoltzTraP2, band interpolation and Boltzmann transport (10 atoms, 6 bands, 599 irreducible k-points): 6 s on 4 vCPUs (AMD EPYC).", "Together these used 15 vCPU-minutes."]}}